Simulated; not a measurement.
{"material": "amorphous SiO₂/largely crystalline HfO₂ with an oxide layer of 75% Ce and 25% Nb", "family": "dipole layers between amorphous silica and largely crystalline hafnia", "design": {"dopant": "Nb", "codopant": "Ce", "share": 75}, "added_cations_1e14_per_cm2": {"Ce": 5.44, "Nb": 1.81}, "method": "Learned potentials made this structure. NEP89 quenched the two films, and PET-MAD relaxed them, and then, with every mass set to 25 u, melted the middle of the stack at 5000 K, held it at 3200 K for 4.5 ps, cooled it to 1400 K in 9 ps and then to 100 K, and relaxed it. r²SCAN at 500 eV (PAW, Γ point, dipole correction) then relaxed it for up to 12 steps, towards 0.12 eV/Å. Atoms tagged 0 stayed where the potentials put them, and those tagged 2 moved as one body. The undoped stacks' and crystalline oxides' values were calculated beforehand in the DFT code, with the same PAW files. A threshold shift is the vacuum step of a blank, which is the same stack with a layer of HfO₂, less this stack's.", "check_against_measurements": "This method missed its check: for six elements, differences between mean shifts were 0.32 V off, where 0.25 was allowed and predicting no change gives 0.44. That supports a large change's direction, and not its size. The other quantities are unchecked. No measured shift was compared for Ce. No measured shift was compared for Nb.", "limits": "There is no silicon channel, gate metal or fixed charge, and the layer was put at the interface by hand. The potentials have no explicit long-range electrostatics. PET-MAD's energies favour large dipoles more than r²SCAN's do, so it probably exaggerates differences between layers. The slab's free faces can set its gap. The melt's height is fixed by an assumed volume for each oxide, which the added thickness mostly repeats.", "note": "This is one small glass. Its step scatters from glass to glass by 0.6 to 1.2 V, depending on the layer, so only the mean of many is a prediction. A state's shares are as the DFT code divides it among the atoms, and another division would give other shares.", "zero_of_the_shifts": "The blank only adds HfO₂ to HfO₂, which should shift nothing, yet its vacuum step lies 0.26 ± 0.05 V from that of the stack with no layer, for an unknown cause. So the zero of these shifts is unsure by about that much, and those from the blank were mostly more negative than the measured ones.", "threshold_shift_of_all_cells_V": {"mean": -0.548, "standard_error": 0.058, "cells": 121, "mean_from_the_stack_with_no_layer": -0.285}, "r2SCAN": {"vacuum_step_hafnia_less_silica_eV": -1.515, "slab_gap_eV": 1.509, "highest_filled_state_shares": {"Si": 0.03, "O": 0.92, "Hf": 0.0, "Ce": 0.05, "Nb": 0.0}, "lowest_empty_state_shares": {"Si": 0.0, "O": 0.03, "Hf": 0.0, "Ce": 0.96, "Nb": 0.0}, "threshold_shift_V": 0.11, "largest_force_left_eV_per_angstrom": 0.566, "dopants": {"Ce": {"effective_coordination_number": 4.85, "oxygen_bond_angstrom": 2.227, "share_of_its_oxygens_on_Si": 0.41, "share_of_its_oxygens_on_Hf": 0.52}, "Nb": {"effective_coordination_number": 5.01, "oxygen_bond_angstrom": 1.926, "share_of_its_oxygens_on_Si": 0.0, "share_of_its_oxygens_on_Hf": 0.82}}, "Si_O_Si_bridges": 43, "oxygens_on_one_Si": 10, "O_O_bonds": 0}, "structure_from_the_learned_potentials": {"cell_angstrom": [10.5, 10.5, 29.0], "elements": "Si O Si O O Si Si O Si O O O O Si O Si O O O O Si O Si O O Si Si Si O O O O Si O O Si O O O Si O O O Si O Si O O O O O O O Si Si O O O O O O O Si Si Si O Si O O Si O O O Hf O O O Hf Hf O Hf O O O O O O O O O O Hf O O O Hf O O O Hf O O O O O Hf O O O Hf O Hf O Hf Hf O Hf O O O O O Hf Hf O Hf Hf O O O Hf O Hf Hf O O Hf O O O Hf O Hf Hf O Ce O Ce O Ce O O O Nb O O O O O O O O Ce Ce O O Nb O Ce", "tags": "0000110001101111111110100001111010101101010011010100110011100000000011001221112122121221222111111121221122212212212212111222111122122112212221111111111111111111111111111", "positions_angstrom": [[4.75, 7.036, 8.348], [2.42, 5.132, 5.602], [0.911, 1.338, 5.867], [9.968, 1.146, 5.098], [8.236, 0.719, 11.695], [7.23, 5.588, 9.046], [4.015, 5.354, 5.98], [6.361, 6.863, 8.558], [9.177, 10.267, 5.531], [10.087, 7.98, 9.42], [5.423, 1.172, 11.514], [8.077, 5.046, 7.7], [0.248, 1.939, 11.724], [4.074, 0.735, 10.658], [6.067, 4.893, 9.982], [1.833, 4.08, 13.893], [3.256, 4.752, 9.894], [8.246, 8.158, 11.45], [4.503, 0.795, 9.088], [2.09, 8.588, 9.424], [1.846, 4.7, 9.1], [4.184, 5.686, 7.588], [3.15, 8.269, 10.643], [8.884, 2.545, 7.813], [4.571, 6.675, 5.192], [6.017, 2.934, 5.955], [1.333, 4.062, 6.196], [6.962, 1.555, 11.065], [3.018, 7.176, 11.812], [5.717, 7.237, 14.369], [3.684, 9.728, 11.104], [9.097, 10.41, 7.171], [9.8, 5.894, 13.148], [2.568, 8.235, 5.211], [2.785, 1.707, 10.847], [8.727, 3.839, 6.839], [10.347, 9.888, 12.003], [7.023, 1.27, 9.463], [7.56, 3.459, 5.75], [9.268, 7.229, 10.613], [10.188, 4.301, 6.202], [7.298, 3.072, 11.457], [1.618, 2.688, 5.361], [0.97, 7.788, 8.564], [1.316, 6.189, 8.734], [9.844, 0.682, 11.213], [4.386, 8.223, 7.288], [8.58, 4.864, 12.933], [6.209, 0.022, 7.206], [9.839, 0.715, 9.593], [0.701, 8.116, 7.029], [10.209, 9.089, 5.01], [0.975, 3.716, 10.069], [1.564, 2.73, 11.217], [6.171, 10.5, 5.576], [0.667, 1.459, 7.466], [8.458, 5.985, 10.0], [1.236, 2.745, 14.596], [4.333, 7.424, 9.835], [5.818, 1.536, 5.115], [7.659, 10.104, 5.001], [1.819, 3.884, 7.717], [4.148, 8.184, 5.665], [5.887, 1.155, 8.316], [1.2, 8.951, 5.725], [4.926, 4.071, 5.562], [9.696, 1.158, 8.057], [5.078, 9.391, 5.075], [2.231, 3.702, 12.354], [7.293, 3.88, 12.877], [1.77, 10.483, 5.736], [5.759, 2.565, 7.525], [1.347, 7.766, 20.456], [4.264, 2.522, 23.575], [0.264, 9.526, 21.987], [4.012, 9.718, 18.241], [9.2, 2.525, 18.385], [5.274, 9.545, 19.843], [6.93, 7.772, 22.472], [9.124, 4.235, 16.503], [4.267, 6.021, 23.574], [3.121, 0.773, 23.997], [6.659, 0.896, 20.303], [5.563, 7.771, 23.944], [4.309, 7.8, 16.449], [0.266, 6.024, 21.986], [5.515, 9.525, 21.988], [1.376, 7.916, 16.319], [0.311, 4.272, 23.941], [8.04, 2.522, 22.183], [8.043, 6.023, 22.181], [2.705, 0.766, 18.65], [6.621, 7.75, 20.261], [10.274, 6.553, 11.744], [6.685, 4.22, 20.238], [2.613, 4.27, 18.561], [9.276, 6.173, 18.182], [1.398, 0.77, 20.301], [8.371, 4.273, 23.994], [0.107, 6.157, 19.902], [5.512, 2.524, 21.988], [3.123, 7.773, 23.996], [1.437, 0.63, 16.744], [1.478, 6.213, 18.402], [0.261, 2.521, 21.984], [9.516, 2.521, 23.571], [3.12, 4.273, 23.999], [3.106, 4.876, 14.459], [5.562, 4.271, 23.944], [9.519, 9.522, 23.575], [4.139, 0.8, 20.161], [9.515, 6.021, 23.572], [0.314, 0.774, 23.944], [5.29, 5.955, 19.776], [1.679, 4.273, 22.471], [2.793, 9.523, 22.184], [5.971, 8.79, 15.606], [5.515, 6.022, 21.987], [5.68, 3.875, 16.004], [7.431, 7.975, 16.594], [1.411, 4.281, 20.282], [8.373, 0.774, 23.999], [4.266, 9.523, 23.573], [6.929, 0.773, 22.473], [4.17, 7.702, 19.728], [0.149, 9.39, 19.905], [3.06, 7.77, 17.989], [6.742, 5.964, 18.338], [2.79, 2.523, 22.186], [2.793, 6.022, 22.184], [0.021, 2.547, 19.935], [5.563, 0.774, 23.946], [1.679, 0.772, 22.469], [8.068, 4.34, 18.494], [1.303, 2.512, 18.412], [8.041, 9.523, 22.19], [1.681, 7.772, 22.47], [3.806, 2.515, 18.277], [8.372, 7.77, 23.998], [0.313, 7.774, 23.942], [6.928, 4.272, 22.47], [3.964, 5.734, 17.978], [7.875, 7.766, 18.53], [5.247, 2.554, 19.837], [9.459, 7.018, 14.276], [0.025, 5.973, 16.293], [5.237, 0.223, 15.942], [8.766, 9.128, 13.301], [1.34, 4.358, 16.69], [4.478, 5.432, 11.417], [4.11, 4.292, 20.074], [9.364, 0.637, 19.908], [9.406, 4.38, 19.999], [7.912, 0.884, 18.618], [10.056, 9.945, 15.089], [0.549, 5.134, 13.914], [9.579, 9.263, 17.966], [1.601, 9.35, 18.49], [6.7, 2.469, 18.28], [8.185, 0.905, 16.764], [7.104, 9.86, 14.255], [5.877, 4.7, 12.995], [6.401, 1.82, 15.642], [4.896, 5.658, 15.444], [7.431, 2.743, 14.026], [6.897, 9.669, 18.551], [0.433, 9.521, 16.609], [9.34, 7.822, 20.064], [0.079, 2.505, 16.347]]}, "structure_after_r2SCAN": {"cell_angstrom": [10.5, 10.5, 29.0], "elements": "Si O Si O O Si Si O Si O O O O Si O Si O O O O Si O Si O O Si Si Si O O O O Si O O Si O O O Si O O O Si O Si O O O O O O O Si Si O O O O O O O Si Si Si O Si O O Si O O O Hf O O O Hf Hf O Hf O O O O O O O O O O Hf O O O Hf O O O Hf O O O O O Hf O O O Hf O Hf O Hf Hf O Hf O O O O O Hf Hf O Hf Hf O O O Hf O Hf Hf O O Hf O O O Hf O Hf Hf O Ce O Ce O Ce O O O Nb O O O O O O O O Ce Ce O O Nb O Ce", "tags": "0000110001101111111110100001111010101101010011010100110011100000000011001221112122121221222111111121221122212212212212111222111122122112212221111111111111111111111111111", "positions_angstrom": [[4.75, 7.036, 8.348], [2.42, 5.132, 5.602], [0.911, 1.338, 5.867], [9.968, 1.146, 5.098], [8.214, 0.744, 11.676], [7.231, 5.588, 9.04], [4.015, 5.354, 5.98], [6.361, 6.863, 8.558], [9.177, 10.267, 5.531], [10.051, 8.033, 9.319], [5.398, 1.207, 11.514], [8.077, 5.046, 7.7], [0.255, 1.899, 11.735], [4.051, 0.772, 10.657], [6.092, 4.927, 10.032], [1.602, 4.256, 13.938], [3.244, 4.776, 9.95], [7.962, 8.286, 11.063], [4.495, 0.81, 9.093], [2.068, 8.613, 9.415], [1.857, 4.698, 9.111], [4.184, 5.686, 7.588], [3.126, 8.3, 10.622], [8.884, 2.545, 7.813], [4.571, 6.675, 5.192], [6.017, 2.934, 5.955], [1.333, 4.062, 6.196], [6.931, 1.577, 11.064], [2.975, 7.209, 11.787], [4.901, 7.37, 14.144], [3.644, 9.764, 11.1], [9.097, 10.41, 7.171], [9.636, 6.059, 13.049], [2.568, 8.235, 5.211], [2.803, 1.788, 10.902], [8.727, 3.839, 6.839], [10.224, 9.82, 11.937], [7.011, 1.305, 9.469], [7.56, 3.459, 5.75], [9.133, 7.359, 10.459], [10.188, 4.301, 6.202], [7.297, 3.054, 11.541], [1.618, 2.688, 5.361], [0.97, 7.788, 8.564], [1.317, 6.194, 8.767], [9.833, 0.672, 11.201], [4.386, 8.223, 7.288], [8.528, 4.928, 12.794], [6.209, 0.022, 7.206], [9.827, 0.734, 9.592], [0.701, 8.116, 7.029], [10.209, 9.089, 5.01], [0.971, 3.73, 10.09], [1.542, 2.769, 11.269], [6.171, 10.5, 5.576], [0.667, 1.459, 7.466], [8.498, 5.978, 9.949], [0.769, 2.997, 14.553], [4.321, 7.456, 9.828], [5.818, 1.536, 5.115], [7.659, 10.104, 5.001], [1.819, 3.884, 7.717], [4.148, 8.184, 5.665], [5.887, 1.155, 8.316], [1.2, 8.951, 5.725], [4.926, 4.071, 5.562], [9.696, 1.158, 8.057], [5.078, 9.391, 5.075], [2.096, 3.768, 12.445], [7.282, 3.895, 12.933], [1.77, 10.483, 5.736], [5.759, 2.565, 7.525], [0.324, 8.203, 20.215], [3.231, 2.98, 23.328], [-0.77, 9.984, 21.74], [3.108, 10.258, 17.929], [8.125, 2.973, 18.1], [4.307, 10.015, 19.591], [5.897, 8.23, 22.225], [8.518, 4.697, 16.26], [3.233, 6.479, 23.327], [2.088, 1.231, 23.75], [5.658, 1.315, 20.084], [4.53, 8.229, 23.698], [3.631, 8.306, 16.221], [-0.767, 6.482, 21.739], [4.481, 9.983, 21.741], [0.681, 8.386, 16.093], [-0.722, 4.73, 23.694], [7.007, 2.98, 21.936], [7.009, 6.481, 21.934], [1.718, 1.242, 18.443], [5.63, 8.19, 20.032], [10.065, 6.878, 11.739], [5.686, 4.678, 19.907], [1.621, 4.729, 18.35], [8.269, 6.611, 17.898], [0.389, 1.235, 20.06], [7.337, 4.731, 23.747], [-0.939, 6.597, 19.664], [4.478, 2.982, 21.741], [2.089, 8.232, 23.749], [0.47, 1.078, 16.558], [0.487, 6.658, 18.18], [-0.772, 2.98, 21.737], [8.482, 2.98, 23.324], [2.086, 4.731, 23.752], [2.938, 4.824, 14.645], [4.528, 4.73, 23.697], [8.485, 9.98, 23.328], [3.138, 1.262, 19.933], [8.482, 6.48, 23.325], [-0.719, 1.232, 23.697], [4.309, 6.444, 19.568], [0.646, 4.731, 22.224], [1.759, 9.982, 21.937], [5.256, 9.194, 15.063], [4.481, 6.48, 21.74], [5.828, 4.554, 16.26], [6.539, 8.397, 16.27], [0.394, 4.735, 20.048], [7.339, 1.233, 23.752], [3.233, 9.981, 23.326], [5.896, 1.231, 22.226], [3.192, 8.207, 19.466], [-0.806, 9.824, 19.656], [2.236, 8.324, 17.65], [5.702, 6.503, 18.054], [1.756, 2.982, 21.939], [1.76, 6.48, 21.938], [-1.032, 3.027, 19.665], [4.529, 1.232, 23.699], [0.645, 1.23, 22.222], [7.054, 4.826, 18.054], [0.288, 2.988, 18.177], [7.008, 9.981, 21.944], [0.647, 8.231, 22.223], [2.821, 3.0, 18.04], [7.338, 8.228, 23.751], [-0.72, 8.232, 23.696], [5.895, 4.731, 22.223], [3.006, 6.229, 17.724], [6.907, 8.225, 18.256], [4.243, 3.026, 19.605], [9.044, 7.117, 14.156], [-0.634, 6.42, 16.18], [4.647, 0.672, 15.285], [8.383, 9.16, 12.993], [0.66, 4.774, 16.447], [4.494, 5.506, 11.463], [3.119, 4.778, 19.843], [8.383, 1.066, 19.622], [8.395, 4.834, 19.674], [6.895, 1.328, 18.401], [9.252, 10.288, 14.841], [0.446, 5.46, 13.815], [8.728, 9.564, 17.668], [0.719, 9.808, 18.29], [5.626, 2.761, 18.032], [7.17, 1.211, 16.538], [6.514, 9.715, 13.594], [5.795, 4.566, 13.05], [5.675, 2.425, 15.458], [4.418, 6.149, 15.721], [7.552, 2.909, 14.213], [5.95, 10.081, 18.326], [-0.412, 9.925, 16.382], [8.332, 8.281, 19.808], [-0.778, 2.944, 15.983]]}, "run_times": ["melt and quench of 2 cells with the learned potential PET-MAD, 64 runs (169 atoms): 2,095 to 5,695 s each on 4 vCPUs (AMD EPYC, Intel Xeon).", "r²SCAN relaxation, 127 runs (169 atoms): 546 to 6,864 s each on 16 vCPUs (AMD EPYC, Intel Xeon).", "HSE06 single point, 4 runs (169 atoms): 672 to 1,962 s each on 16 vCPUs (AMD EPYC, Intel Xeon).", "r²SCAN relaxation, with no result as it passed its time limit: 21,604 s on 16 vCPUs (Intel Xeon)."]}